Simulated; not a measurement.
{"formula": "WCoNiRu", "space_group": "Pmmm", "property": "magnetocrystalline anisotropy and orbital moments", "method": {"name": "r²SCAN with spin–orbit coupling, in the projected form, by second variation, summed by tetrahedra", "program": "dft", "known_error": "On 20 ferromagnetic metals in our tests, given their measured structures and orders, it had the measured easy direction for 16 and the anisotropy constant within a factor of two for 10, but another order can reverse its sign. r²SCAN has no unique form for spins that can tilt. On 60 random magnets with small cells, in the DFT code but with smearing, older PAW data and coarser k-meshes, the spin–orbit part in its multicollinear form, which we trust less, differed from the projected form's by a median of 21%, and had the other sign for 6. In the projected form, second variation came within 10% of self-consistent runs for 56 of the 58 of those that had both."}, "notes": ["With so heavy an element, second variation can be a third off a self-consistent result.", "The anisotropy is for 0 K, and includes the dipolar energy. We haven't tested the orbital moments against measurements.", "The remaining notes are on the crystal's structure and ground state.", "r²SCAN puts the magnetic metals Cr, Fe and Co too low in energy beside many of their compounds, so one that has been made can seem unstable, most of all where that element is among its competing phases.", "r²SCAN can give a metal moments that are too large, or that the real one lacks, and can choose the wrong order."], "structure": {"cell": {"a": 3.649, "b": 3.682, "c": 3.733}, "sites": [["W", "1a", 0, 0, 0], ["Co", "1d", 0.5, 0, 0.5], ["Ni", "1g", 0, 0.5, 0.5], ["Ru", "1f", 0.5, 0.5, 0]], "relaxed_in": "r²SCAN", "starting_structure": "a calculated one from the Alexandria database"}, "values": {"anisotropy_constant_MJ_per_m3": 0.25, "anisotropy_energy_meV_per_magnetic_atom": 0.078, "easy_axis": "b", "hard_axis": "a", "direction_is_clear_of_the_k_point_error": true, "orbital_moments_μB": {"spins along b": {"W": -0.015, "Co": 0.096}, "spins along c": {"W": -0.007, "Co": 0.071}}}, "ground_state": {"method": "r²SCAN", "program": "dft", "energy_above_hull_meV_per_atom": 61, "magnetic_order": "antiferromagnetic"}, "notes_on_the_results": {"notes": ["In the calculated order, spins are parallel out to 3.65 Å, and opposed in all of the Co–Co pairs at 3.68 Å and in none at 3.73 Å. The real crystal's pattern can be another.", "Spin–orbit coupling is added to the collinear state by second variation. In r²SCAN the spin moments within atomic spheres are Co ±1.51 μB.", "The easiest direction is b. Spins along c cost 0.078 meV per magnetic atom more, and along a, the hardest, 0.350. The barrier between the first two is K = 0.250 MJ/m³, to within about 0.019 from the k-points and how they are summed.", "In meV per magnetic atom, the energy along c less that along b is made of +0.089 from spin–orbit coupling in second variation with smearing, +0.005 from removing the smearing and −0.016 from the dipolar fields between the atoms (without a sample's shape). Half the change in each element's spin–orbit energy is W +0.200, Co −0.068, Ni −0.045, Ru −0.006. That splits what two elements cause together equally between them, and would add up to the first part if second order were exact.", "Orbital moments are means over a site's atoms, projected on orthogonalised (Löwdin) atomic orbitals, in second variation, and positive where parallel to the atom's spin.", "The dipolar part is summed over the spin density of the run without spin–orbit coupling. It leaves out each atom's field on itself, taking an atom to be all the points that lie nearest to it.", "In its projected form, r²SCAN sees the spin density only along the direction that is being tested, so a tilt of the spins away from that direction has no exchange field.", "The finest k-mesh has 13,230 points. The directions' energies are summed on it by tetrahedra, which have no smearing but converge more slowly with the k-mesh. The density, the spin and orbital moments and the elements' shares have a Gaussian smearing of 0.1 eV. The PAW data and the cutoff, of 561 eV, are the defaults of the DFT code."]}, "run_times": {"this_property": ["r²SCAN single point (8 atoms, 490 k-points, spin-polarised): 46 s on 4 vCPUs (Intel Xeon).", "NumPy and SciPy, dipolar sum over the spin density: 6 s on 4 vCPUs (Intel Xeon).", "r²SCAN single point with force-theorem magnetic anisotropy, continued from the converged state, 2 runs (8 atoms, 490 k-points, spin-polarised): 11 min (3,920-point k-mesh for the non-self-consistent bands) and 24 min (13,230-point k-mesh for the non-self-consistent bands) on 4 vCPUs (Intel Xeon).", "Together these used 2.4 vCPU-hours."]}}